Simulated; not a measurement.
{"formula": "BaMgPd2In4", "space_group": "Amm2", "property": "relaxed structure and formation energy", "method": {"name": "r²SCAN", "program": "dft", "known_error": "On alloys and other crystals with few anions or none in our tests, it missed measured formation enthalpies by 0.05 eV per atom and volumes by 1.5% on average. Its competing phases and elements may have used any of our builds. Put on one zero, their energies agreed within 0.13 meV per atom in nine of ten, but about one magnetic run in fifty ended in another state."}, "notes": ["A learned potential took the relaxation's first steps, and DFT finished it. No distortion of lower symmetry was looked for, except any that an order of spins or orbitals brings, so the crystal may be unstable against one.", "The hull is built from a list of measured and predicted phases of these elements, in the same method. Most of those were relaxed by a learned potential and then loosely by DFT, which in a few left the potential's cell as it was.", "In our tests the cohesive energies of 22 transition metals missed by 0.4 eV per atom on average, and a compound carries its elements' errors in proportion.", "The states at the Fermi level are averaged over about 0.1 eV.", "A label such as Pd1 counts that element's sites, in the structure's order.", "Our list of phases has no other structure of this formula, so none was compared."], "structure": {"cell": {"a": 8.011, "b": 4.574, "c": 10.305}, "sites": [["Ba", "2a", 0, 0, 0], ["Mg", "2b", 0.5, 0, 0.1234], ["Pd", "2a", 0, 0, 0.2812], ["Pd", "2b", 0.5, 0, 0.856], ["In", "4c", 0.218, 0, 0.7055], ["In", "4c", 0.3133, 0, 0.4097]], "relaxed_in": "r²SCAN", "before_relaxation": {"source": "a calculated one from the Open Quantum Materials Database", "space_group": "Amm2", "cell": {"a": 8.017, "b": 4.575, "c": 10.456}, "sites": [["Ba", "2a", 0, 0, 0], ["Mg", "2b", 0.5, 0, 0.1262], ["Pd", "2a", 0, 0, 0.2836], ["Pd", "2b", 0.5, 0, 0.8569], ["In", "4c", 0.216, 0, 0.7056], ["In", "4c", 0.3121, 0, 0.4137]]}}, "values": {"formation_energy_eV_per_atom": -0.525, "energy_above_hull_meV_per_atom": 110, "cohesive_energy_eV_per_atom": 3.22, "band_gap_eV": 0.0, "states_at_fermi_level_per_eV_per_atom": 0.3, "unenhanced_sommerfeld_coefficient_mJ_per_K2_per_mol_of_atoms": 0.71, "density_g_per_cm3": 7.33, "volume_Å3_per_atom": 23.6, "magnetic_order": "none", "dimensions_of_bonding": 3, "is_polar": true, "nearest_neighbours_Å": {"Pd–In": 2.74, "Mg–Pd": 2.76, "Ba–Pd": 2.9}, "neighbours": {"Ba": "3 Pd (1 at 2.90 and 2 at 3.21 Å) and 10 In (2 at 3.50, 4 at 3.52 and 4 at 3.57 Å)", "Mg": "3 Pd (1 at 2.76 and 2 at 3.31 Å) and 10 In (2 at 3.31, 4 at 3.32 and 4 at 3.51 Å)", "Pd1": "6 In (2 at 2.84 and 4 at 2.98 Å) and 3 Ba (1 at 2.90 and 2 at 3.21 Å)", "Pd2": "6 In (2 at 2.74 and 4 at 2.79 Å) and 3 Mg (1 at 2.76 and 2 at 3.31 Å)", "In1": "3 Pd (1 at 2.74 and 2 at 2.98 Å), 4 In (1 at 3.14, 2 at 3.20 and 1 at 3.49 Å), 2 Mg at 3.32 Å and 3 Ba (1 at 3.50 and 2 at 3.57 Å)", "In2": "3 Pd (2 at 2.79 and 1 at 2.84 Å), 4 In (1 at 2.99, 1 at 3.14 and 2 at 3.20 Å), 3 Mg (1 at 3.31 and 2 at 3.51 Å) and 2 Ba at 3.52 Å"}, "lowest_mixture_of_other_formulas": [{"formula": "MgPd2In", "space_group": "Fm-3m", "share_of_atoms": 0.5, "formation_energy_eV_per_atom": -0.702, "structure_is_from": "the Materials Project"}, {"formula": "BaIn4", "space_group": "I4/mmm", "share_of_atoms": 0.312, "formation_energy_eV_per_atom": -0.513, "structure_is_from": "the Materials Project"}, {"formula": "BaIn2", "space_group": "Imma", "share_of_atoms": 0.188, "formation_energy_eV_per_atom": -0.655, "structure_is_from": "the Materials Project"}], "energy_above_that_mixture_meV_per_atom": 110}, "notes_on_the_results": {"notes": ["The formation energy is relative to bcc Ba, hcp Mg, fcc Pd (ferromagnetic in r²SCAN, unlike the real metal; the moments lower that metal by about 10 meV per Pd atom) and tetragonal In.", "No moments survive from a start with parallel spins."]}, "run_times": {"relaxation_and_ground_state": ["The learned potential PET-MAD, first guess at the structure, which DFT may not use (8 atoms): 9 s on 4 vCPUs (AMD EPYC).", "r²SCAN single point, 4 runs (8 atoms): from 17 s (192 k-points, light settings) to 43 s (480 k-points) on 4 vCPUs (Intel Xeon), summing to 1.9 min.", "r²SCAN relaxation, 2 runs (8 atoms): 8 s (240 k-points, 6 steps) and 16 s (480 k-points, 4 steps) on 16 vCPUs (AMD EPYC).", "r²SCAN single point with band energies (8 atoms, 240 k-points, bands at 222 k-points): 13 s on 16 vCPUs (AMD EPYC).", "Together these used 18 vCPU-minutes."]}}